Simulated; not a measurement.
{"title": "A matched pair for the selective deposition of Al₂O₃: AlMe₂(OiPr), with Hacac as the inhibitor, on W(110) and on SiO₂", "precursor": "AlMe₂(OiPr) [isopropoxodimethylaluminium]", "inhibitor": "Hacac [acetylacetone (enol)]", "co-reactant": "H₂O [water]", "series": ["Selective deposition: each precursor, after Hacac [acetylacetone (enol)], on two surfaces. The first is bare W(110), and the second is amorphous SiO₂ with 4.1 OH per nm²", "Selective deposition: AlMe₂(OiPr) [isopropoxodimethylaluminium], after each inhibitor, on two surfaces. The first is bare W(110), and the second is amorphous SiO₂ with 4.1 OH per nm²"], "method": "Plane-wave PAW DFT, on periodic slabs. Learned potentials quenched any glass and proposed the poses and paths, and r²SCAN+rVV10 refined the lowest, so it gives the structures, bond lengths and charges. The other functionals' energies are single points on those structures, with hybrids only where the slab has a gap. A lower pose or path may exist, and only a few sorts of first reaction were searched. On a layer those were up to three sorts at what is left of the surface, and one attack on the inhibitor.", "known_errors": "Such calculations failed our test of whether they predict a measured selectivity. A kinetic rule, which we fixed beforehand, turned their energies into a call of growth on one surface, on the other, or with no selectivity. It was right for 22 of 50 published cases (44%), where always saying “no selectivity” is right for 25. Of the 25 selective cases it got 6 and had 3 backwards, and it called 9 of the other 25 selective. Where all the functionals agreed it was right for 19 of 38. On 24 further cases it got 11, as does that same guess. This tests the slabs, the energies and that rule together, and says nothing of any one energy's accuracy. The simpler comparisons of rates that are given here weren't tested themselves, and neither they nor the methods' agreement should be read as a forecast of whether or where a film grows. Each surface is one small, ideal patch, which is taken to stay as it is. A rate is that of the most reactive site that was found, however scarce, so a face with few such sites can seem as reactive as one with many. Steps, grain boundaries, dirt, later reactions, the precursor's decomposition in the gas and the growth of nuclei are left out, so a ratio of first steps' rates isn't a film's selectivity. This method's transition states missed our check against measurements: r²SCAN+rVV10 put 18 of 19, mostly of small molecules on silicon and metals, lower against the gas than experiments do, and was off by 0.38 eV on average (76% of their mean size, or 3.7 decades in a rate at 250 °C), and rev-vdW-DF2 by 0.30 eV (59%). A second check judged r²SCAN+rVV10's mean errors by pass marks that we fixed beforehand. Its measurements are mostly of small molecules, and its desorptions mostly of weakly bound ones, near 200 K. The 55 free-energy barriers to desorption from metals were 22% off, mostly too high, which passes, but is no better than guessing one value for all (rev-vdW-DF2 was 30% off, mostly too low, and misses). Without Au and Ag r²SCAN+rVV10's error is 32%, which would miss. The 31 on bare oxides and graphite were 18% off, which passes (rev-vdW-DF2 was 29% off, and misses). The 20 prefactors of desorption were 1.5 decades off, mostly too high, which only just passes, but is no better than guessing one value for all. The 16 free-energy barriers to a first reaction on metals were 26% off, mostly too low, which misses (rev-vdW-DF2 was 26% off, mostly too low, and misses). The 14 free-energy barriers to a layer's decomposition on metals were 51% off, mostly too high, which misses, and is no better than guessing one value for all (rev-vdW-DF2 was 50% off, and misses). The worst was four times too high, in a perfect layer that left its fragments no free site, and 3 more layers gave no value. The 10 chances that a precursor reacts at a collision were 4.2 decades off, too high in 8, which misses, and is no better than guessing one value for all (rev-vdW-DF2 was 4.0 decades off, too high in 8, and misses). About half of those references are our estimates from the dose that saturates a face, whereas the calculation is for its best site. The 12 chances that H₂ or CH₄ reacts at a collision with a metal were 1.6 decades off, too high in 12, which passes (rev-vdW-DF2 was 1.0 decades off, too high in 10, and passes). The 43 full layers' densities were 27% off, which misses. On metals the outcome was right for 42 of 43 molecules that react on heating, and 18 of 27 that leave whole, which misses. Another 5 of its slowest cases hadn't ended. No rate was checked for a precursor of Mo, Ru or Hf, on a native oxide, or for any precursor on a layer. The SiO₂ slab isn't in its lowest form. The values here count from the slab as it was prepared, unless they say otherwise.", "definitions": "Energies are electronic ones, in eV, with no zero-point term. A binding energy, a top and a reaction energy count from the surface and the molecule apart, and are negative where they lie lower. A reaction's top is its highest saddle, or what stands in for one, and its products may lie higher still. Its barrier is that top above the whole molecule's bound state, as it's given. No barrier was searched between that state and the gas or a path's start, so the desorption barrier is taken as the binding's size. A reaction's values are those of the site where its path was followed, and its product may lie lower at another. A table of the fastest reaction's rates takes each method's own fastest at each temperature. But on a layer each reaction's way in from the gas was followed too, and gives the top where it's the harder step. A layer's loss counts from the intact layer, with any co-reactant apart. It's that of one of the better-held molecules, so a weaker one may go sooner, and the last ones later. A method that has no value for it is given r²SCAN+rVV10's in the fates. Those and the uptakes are a freshly dosed layer's, before any co-reactant. A star marks what is bound to the surface, and ·H a molecule or ligand that has taken up a hydrogen.", "rates": {"about": "Rates are by transition-state theory, from each named method's energies on r²SCAN+rVV10's structures, with a value for each temperature. The spread is the range of the methods' logarithms. rev-vdW-DF2 and optB88-vdW are close kin, so their agreement shows little. Gases are ideal, with their translation, rigid rotation, symmetry number and spin. Calculated vibrations are r²SCAN+rVV10's harmonic ones, of the whole molecule and of the surface's light atoms that it engages. A small imaginary one counts as real, and any under 50 cm⁻¹ is raised to that. Estimated vibrations come from a rule of ours, which turns a gas's rigid motions into soft vibrations and is fitted to calculated ones, so their prefactors are only typical ones. On 919 calculated states, most of them outside that fit, it misses the free energy's thermal part by 12% on average (about 13-fold in a rate at 280 °C), and by far more with bulky ligands, so it's shifted to match a like calculated state where there is one. For a bulky precursor that is bonded or reacting on an insulator's layer, that shift instead comes from fits of ours to how tightly its structure is held, made on about 4,000 calculated states. With each face left out in turn, they miss those states' thermal part by 5% on average (about threefold in a rate at 250 °C). They're less sure in the most crowded states, and at a top that is no saddle. On a conductor's layer the same fits are used, and are less sure, since they were made on insulators. They're corrected there by half of their mean miss on the clean face, for that precursor or else for others. Every site is taken to cover 0.2 nm², to match the calculated one, to ignore its neighbours and to trap each molecule that strikes it while it's empty. Desorption follows from that by detailed balance. “At once” marks a constant over kT/h, about 10¹³ s⁻¹, where this theory fails and no spread is given. A reaction's rate is how fast an unreacted site is converted for good, if that were its only reaction. A product can fall back until its by-product leaves, or until a further step uses it up, which is assumed to take a second. Only the time that a site spends unreacted is counted, so a rate can exceed that step's. A reaction with no barrier, whose product lies below the bound molecule, is taken straight from the gas, with no wait as that molecule, so its rate is an upper limit. A layer's group that leaves as a molecule counts as lost only once it's in the gas. An H atom that splits off an arriving molecule on a metal is assumed not to return. The rate includes the wait for a molecule, so it can't exceed the collisions, and methods that all reach that limit may still differ on the barrier. Tunnelling, other conformers and a weakly bound molecule's free gliding are left out, so the spread isn't the whole error. These are single steps on an ideal face, and not rates of growth.", "celsius": [150, 250, 350], "pressures_Pa": {"precursor": 10, "inhibitor": 100, "co-reactant": 100}}, "surfaces": {"W(110)": {"is": "bare W(110)", "work_function_eV": {"r²SCAN+rVV10": 4.99}}, "SiO₂": {"is": "amorphous SiO₂ with 4.1 OH per nm²", "note": "This is one patch of 1.5 nm² of one glass, whose sites differ from each other and from other patches'. It has strained small rings, and hollows about 5 Å deep.", "its_form_here": "These are the values of another form of the surface, 0.02 eV below the prepared one in r²SCAN+rVV10, to which it relaxed once a molecule was taken off.", "slab's_band_edges_from_the_vacuum_eV": {"r²SCAN+rVV10": {"highest_filled": -7.92, "lowest_empty": -1.73}, "HSE06-D3(BJ)": {"highest_filled": -8.86, "lowest_empty": -1.55}}}}, "precursor_on_the_clean_surfaces": {"W(110)": {"cell": "1.13 nm², 64 atoms before the gas, 3×3 k-points and 540 eV", "whole_molecule": {"held_by": "1 bond between its O and the face's W, 3 bonds between its Al and the face's W and 1 bond between its C and the face's W", "shortest_distances_Å": {"its O to the face's W": 2.08, "its Al to the face's W": 2.77, "its C to the face's W": 2.5}, "its_most_stretched_bond": "Al–O, by 8%", "bader_charge_of_the_bound_molecule_e": 0.01, "binding_energy_eV": {"r²SCAN+rVV10": -3.0, "rev-vdW-DF2": -2.58, "optB88-vdW": -2.58, "spread": "0.42 eV (14%)"}, "vibrations": "calculated", "desorption": {"log10_prefactor_per_second_at_250_C": 20.0, "log10_rate_constant_per_second": {"r²SCAN+rVV10": [-15.2, -8.4, -3.9], "rev-vdW-DF2": [-10.2, -4.4, -0.5], "optB88-vdW": [-10.2, -4.4, -0.5], "spread": [5.0, 4.0, 3.4]}}}, "fastest_reaction_by_r²SCAN+rVV10_at_250_C": {"equation": "AlMe₂(OiPr) → AlC₄H₁₀O* + CH₃*", "doubts": ["Some of these results are doubtful; see the notes after them."], "sort": "a reaction in which its Al–C bond parts", "lengths_at_its_top_Å": {"Al–C, parting": 2.17}, "bader_charge_of_the_gas's_atoms_at_its_end_e": -0.39, "reaction_energy_eV": {"r²SCAN+rVV10": -3.46, "rev-vdW-DF2": -2.96, "optB88-vdW": -2.83, "spread": "0.63 eV (18%)"}, "vibrations": "calculated and estimated", "notes_on_the_results": {"doubts": ["Its top has no imaginary vibration among the atoms that were moved, so it's very flat, or needs more of the face to move.", "Its reaction energy is that of a lower form of the product, to which no way was calculated."]}}, "other_reactions": [{"equation": "AlMe₂(OiPr) → AlMe(OiPr)* + Me*", "doubts": ["Some of these results are doubtful; see the notes after them."], "r²SCAN+rVV10": {"reaction_energy_eV": -3.46}, "notes_on_the_results": {"doubts": ["Its top has no imaginary vibration among the atoms that were moved, so it's very flat, or needs more of the face to move.", "Its reaction energy is that of a lower form of the product, to which no way was calculated."]}}]}, "SiO₂": {"whole_molecule": {"held_by": "1 bond between its Al and the face's O and 1 hydrogen bond between its O and the face's H", "shortest_distances_Å": {"its Al to the face's O": 1.99, "its O to the face's H": 1.37}, "its_most_stretched_bond": "Al–O, by 5%", "bader_charge_of_the_bound_molecule_e": 0.12, "binding_energy_eV": {"r²SCAN+rVV10": -1.82, "rev-vdW-DF2": -1.62, "optB88-vdW": -1.93, "HSE06-D3(BJ)": -1.81, "ωB97M-V": -1.75, "spread": "0.31 eV (17%)"}, "vibrations": "calculated", "desorption": {"log10_prefactor_per_second_at_250_C": 20.6, "log10_rate_constant_per_second": {"r²SCAN+rVV10": [-0.5, 3.6, 6.3], "rev-vdW-DF2": [2.0, 5.5, 7.9], "optB88-vdW": [-1.8, 2.5, 5.4], "HSE06-D3(BJ)": [-0.4, 3.6, 6.3], "ωB97M-V": [0.4, 4.2, 6.9], "spread": [3.8, 3.0, 2.5]}}}, "fastest_reaction_by_r²SCAN+rVV10_at_250_C": {"equation": "O–H* + AlMe₂(OiPr) → O–AlMe₂* + iPrOH", "doubts": ["Some of these results are doubtful; see the notes after them."], "sort": "exchange of its OiPr with the face's O–H", "reaction_energy_with_the_by_product_in_the_gas_eV": {"r²SCAN+rVV10": -1.16, "rev-vdW-DF2": -0.99, "optB88-vdW": -1.08, "HSE06-D3(BJ)": -1.17, "ωB97M-V": -1.14, "spread": "0.18 eV (16%)"}, "desorption_barrier_of_the_by_product_eV": {"r²SCAN+rVV10": 0.92, "rev-vdW-DF2": 0.85, "optB88-vdW": 0.93, "HSE06-D3(BJ)": 0.87, "ωB97M-V": 0.87, "spread": "0.08 eV (9%)"}, "vibrations": "calculated", "notes_on_the_results": {"doubts": ["No barrier was found on the path to its product, so its rate is an upper limit."]}}, "other_reactions": [{"equation": "O–H* + AlMe₂(OiPr) → O–AlMe(OiPr)* + CH₄", "r²SCAN+rVV10": {"reaction_energy_with_the_by_product_in_the_gas_eV": -3.22}}, {"equation": "AlMe₂(OiPr) → AlC₄H₁₀O* + CH₃*", "r²SCAN+rVV10": {"reaction_energy_eV": -2.13}}]}}, "inhibitor_on_the_clean_surfaces": {"W(110)": {"cell": "1.13 nm², 64 atoms before the gas, 3×3 k-points and 540 eV", "whole_molecule": {"held_by": "2 bonds between its O and the face's W and 6 bonds between its C and the face's W", "shortest_distances_Å": {"its O to the face's W": 2.01, "its C to the face's W": 2.2}, "its_most_stretched_bond": "C–O, by 11%", "bader_charge_of_the_bound_molecule_e": -1.36, "binding_energy_eV": {"r²SCAN+rVV10": -3.12, "rev-vdW-DF2": -2.61, "optB88-vdW": -2.42, "spread": "0.70 eV (22%)"}, "vibrations": "calculated", "desorption": {"log10_prefactor_per_second_at_250_C": 20.7, "log10_rate_constant_per_second": {"r²SCAN+rVV10": [-16.9, -9.7, -4.8], "rev-vdW-DF2": [-10.7, -4.7, -0.6], "optB88-vdW": [-8.5, -2.9, 0.9], "spread": [8.4, 6.8, 5.7]}}}, "fastest_reaction_by_r²SCAN+rVV10_at_250_C": {"equation": "Hacac → C₅H₇O₂* + H*, by C–H scission", "doubts": ["Some of these results are doubtful; see the notes after them."], "sort": "scission of one of its C–H bonds", "lengths_at_its_top_Å": {"C–H, parting": 1.46}, "bader_charge_of_the_gas's_atoms_at_its_end_e": -1.91, "vibrations": "calculated", "log10_prefactor_per_second_at_250_C": 13.2, "notes_on_the_results": {"doubts": ["Its reaction energy is that of a lower form of the product, to which no way was calculated."]}}, "other_reactions": [{"equation": "Hacac → acac* + H*, by O–H scission"}]}, "SiO₂": {"whole_molecule": {"held_by": "1 hydrogen bond between its O and the face's H", "shortest_distances_Å": {"its O to the face's H": 1.67}, "bader_charge_of_the_bound_molecule_e": 0.05, "binding_energy_eV": {"r²SCAN+rVV10": -1.15, "rev-vdW-DF2": -1.07, "optB88-vdW": -1.32, "HSE06-D3(BJ)": -1.18, "ωB97M-V": -1.15, "spread": "0.25 eV (22%)"}, "vibrations": "calculated", "desorption": {"log10_prefactor_per_second_at_250_C": 18.1, "log10_rate_constant_per_second": {"r²SCAN+rVV10": [5.5, 7.9, 9.5], "rev-vdW-DF2": [6.5, 8.7, 10.2], "optB88-vdW": [3.5, 6.3, 8.2], "HSE06-D3(BJ)": [5.1, 7.6, 9.3], "ωB97M-V": [5.5, 7.9, 9.6], "spread": [3.0, 2.4, 2.0]}}}, "fastest_reaction_by_r²SCAN+rVV10_at_250_C": {"equation": "OH* + Hacac → acac* + H₂O", "doubts": ["Some of these results are doubtful; see the notes after them."], "sort": "condensation of its O–H with the face's O–H group", "lengths_at_its_top_Å": {"O–H, parting": 1.37, "Si–O, parting": 1.82, "H–O, forming": 1.07, "Si–O, forming": 1.77}, "desorption_barrier_of_the_by_product_eV": {"r²SCAN+rVV10": 0.53, "rev-vdW-DF2": 0.36, "optB88-vdW": 0.45, "HSE06-D3(BJ)": 0.33, "ωB97M-V": 0.49, "spread": "0.20 eV (38%)"}, "vibrations": "calculated", "log10_prefactor_per_second_at_250_C": 11.8, "notes_on_the_results": {"doubts": ["A stretch of its way has no located saddle, and a higher one may lie there."]}}, "other_reactions": [{"equation": "Hacac → acac* + H*, by O–H scission, opening one of the face's Si–O bonds", "notes_on_the_results": {"doubts": ["At 250 °C its product mostly falls back."]}}]}}, "inhibitor_layers": {"W(110)": {"form": "a layer of C₅H₇O₂ from Hacac, held by C–W and O–W bonds (Hacac → C₅H₇O₂* + ½ H₂)", "molecules_in_the_cell": 4, "molecules_per_nm2": 2.7, "height_Å": 4.1, "bonds_to_the_face": {"C–W": {"for_each_molecule": 4.0, "mean_Å": 2.34}, "O–W": {"for_each_molecule": 4.5, "mean_Å": 2.16}}, "share_of_the_face_hidden_from_above": 0.91, "widest_opening_from_above_Å": 1.3, "widest_opening_with_one_missing_Å": 5.1, "energy_of_adding_the_first_eV": {"r²SCAN+rVV10": -3.42, "rev-vdW-DF2": -3.03, "optB88-vdW": -3.04, "spread": "0.39 eV (11%)"}, "loss_by_H₂O": {"equation": "C₅H₇O₂* + H₂O → Hacac + OH*", "doubts": ["Some of these results are doubtful; see the notes after them."], "note": "In r²SCAN+rVV10 its top is crossed far faster than this, and the rate is set by the escape of what leaves.", "reaction_energy_with_the_by_product_adsorbed_eV": {"r²SCAN+rVV10": 0.06, "rev-vdW-DF2": 0.15, "optB88-vdW": 0.13, "spread": "0.09 eV"}, "reaction_energy_with_the_by_product_in_the_gas_eV": {"r²SCAN+rVV10": 2.45, "rev-vdW-DF2": 2.14, "optB88-vdW": 2.11, "spread": "0.34 eV (14%)"}, "the_same_with_the_product_settled_to_a_lower_form_which_the_rates_do_not_use_eV": {"r²SCAN+rVV10": 1.88, "rev-vdW-DF2": 1.63, "optB88-vdW": 1.62, "spread": "0.26 eV (14%)"}, "vibrations": "calculated", "notes_on_the_results": {"doubts": ["The layer is crowded, in that its weakest molecule gains 0.5 eV less than a lone one in r²SCAN+rVV10. Any one molecule's loss can relieve that, so a fast loss may only thin the layer."]}}}, "SiO₂": {"doubts": ["Some of these results are doubtful; see the notes after them."], "molecules_in_the_cell": 1, "molecules_per_nm2": 0.7, "height_Å": 4.3, "bonds_to_the_face": {"O–Si": {"for_each_molecule": 2.0, "mean_Å": 1.82}}, "hydrogen_bonds": {"the face's O–H to its O": {"for_each_molecule": 1.0, "mean_Å": 1.97}}, "share_of_the_face_hidden_from_above": 0.24, "widest_opening_from_above_Å": 8.0, "face's_protons_left_in_the_cell": {"O–H": 7}, "energy_of_adding_the_first_eV": {"r²SCAN+rVV10": -1.19, "rev-vdW-DF2": -1.0, "optB88-vdW": -1.19, "HSE06-D3(BJ)": -1.16, "ωB97M-V": -1.25, "spread": "0.25 eV (21%)"}, "notes_on_the_results": {"doubts": ["By r²SCAN+rVV10 this form wouldn't be taken up in 100 s at 100 Pa and then stay for a second, between 100 and 300 °C, so the layer may not form.", "The layer that we call full hides 24% of the face, not counting the face's own groups, and has an opening 8.0 Å wide. One more molecule can be added, and only our criterion on its energy stops the layer there."]}}}, "precursor_on_a_full_layer": {"W(110)": {"cell": "1.48 nm², with 140 atoms in the slab and its layer, 2×2 k-points and a cutoff of 540 eV", "whole_molecule": {"held_by": "no bond or hydrogen bond, going by distances", "shortest_distances_Å": {"its Al to an inhibitor's H": 2.39}, "height_of_its_Al_above_the_undisturbed_layer's_highest_heavy_atom_Å": 2.3, "bader_charge_of_the_bound_molecule_e": 0.0, "binding_energy_eV": {"r²SCAN+rVV10": -0.6, "rev-vdW-DF2": -0.5, "optB88-vdW": -0.7, "spread": "0.20 eV (33%)"}, "vibrations": "estimated", "desorption": {"log10_prefactor_per_second_at_250_C": 17.6, "log10_rate_constant_per_second": {"r²SCAN+rVV10": [11.8, 12.9, "at once"], "rev-vdW-DF2": ["at once", "at once", "at once"], "optB88-vdW": [10.5, 11.9, 12.8]}}}}, "SiO₂": "It wasn't calculated, since this layer isn't shown to stay at any of these temperatures, by any of the methods."}, "precursor_on_a_layer_with_one_molecule_missing": {"W(110)": {"cell": "1.48 nm², with 126 atoms in the slab and its layer, 2×2 k-points and a cutoff of 540 eV", "not_searched": ["No further reaction was searched, since in the learned potential the precursor reacts freely with the face itself."], "whole_molecule": {"held_by": "bonding of its Al to the face's W, bonding of its O to the face's W and bonding of its C to the face's W", "shortest_distances_Å": {"its O to the face's W": 2.13, "its Al to the face's W": 2.72}, "height_of_its_Al_above_the_undisturbed_layer's_highest_heavy_atom_Å": -1.0, "binding_energy_eV": {"r²SCAN+rVV10": -2.54, "rev-vdW-DF2": -2.12, "optB88-vdW": -2.2, "spread": "0.42 eV (17%)"}, "vibrations": "estimated", "desorption": {"log10_prefactor_per_second_at_250_C": 21.5, "log10_rate_constant_per_second": {"r²SCAN+rVV10": [-7.9, -2.2, 1.6], "rev-vdW-DF2": [-2.9, 1.8, 4.9], "optB88-vdW": [-3.8, 1.1, 4.3], "spread": [5.0, 4.0, 3.3]}}}, "other_reactions": [{"equation": "AlMe₂(OiPr) → its products* (Al–C parted)", "doubts": ["Some of these results are doubtful; see the notes after them."], "r²SCAN+rVV10": {"reaction_energy_eV": -2.15}, "notes_on_the_results": {"doubts": ["No barrier was found.", "At 250 °C its product mostly falls back.", "That nothing hinders its way from the gas is the learned potential's finding alone."]}}]}, "SiO₂": "It wasn't calculated, since this layer isn't shown to stay at any of these temperatures, by any of the methods."}, "comparison": {"about": "These are calculated steps on ideal slabs, and no forecast of whether or where a film grows, even where the methods agree. A rule that we built on such steps called 22 of 50 published cases of selective deposition rightly (44%), where always saying “no selectivity” gets 25. What follows comes from the same states as the rates above. The precursor's uptake is how often an empty site gains it for at least a second. Where the bound molecule stays that long, every collision is assumed to count, less any that a calculated saddle before that state turns back. Otherwise it's the collisions times the chance of its likeliest reaction that leaves its central atom there. It has a range where a product can fall back or carry that atom off, or where the whole molecule, if it ignored its neighbours, would fill most sites but leaves within a second, as the further step that uses that state up takes a second or no time. Where r²SCAN+rVV10 has a by-product leave within that second, its calculated exit is the further step, and gives no range. By our own criterion the inhibitor stays where a lone molecule takes the layer's form within 100 s at 100 Pa, and then can't return to the gas within a second. A form that loses an H to a metal, or an acidic one to a bare metallic nitride's N or a metal's adsorbed O (whose hop to the metal is assumed), stays instead unless it's over 0.2 eV uphill in free energy, with that H adsorbed or gone as H₂ at 0.1 Pa, and always where we lack the H's energy. The layer is then taken to be complete, unless heat removes one of its molecules, or takes one over the top of a scission on a metal (other than a β hydrogen's), within a second, which may only thin it, and the precursor then has no rate. Nor has it where a form that wouldn't last crosses such a top, or loses one of two fragments other than H, sooner than it returns to the gas. Otherwise, where no form stays the surface is taken to be clean, though a few molecules may still break there, and where only another form does, whose layer wasn't calculated, the precursor has no rate. A layer is full by our own cut-off on what a further molecule gains, and a missing molecule's site is as it was before the inhibitor came. Further bonds, cross-links and reactions of a molecule's leftover ligands are left out, and only a few sorts of loss were searched. A form that has given off a by-product is assumed not to return, though on a hydroxylated oxide it might, by taking a neighbouring OH's proton.", "the_inhibitor's_fate": {"W(110)": {"note": "These leave out its decomposition, which has no calculated rate.", "r²SCAN+rVV10": ["stays unless it decomposes", "stays unless it decomposes", "stays unless it decomposes"], "rev-vdW-DF2": ["stays unless it decomposes", "stays unless it decomposes", "stays unless it decomposes"], "optB88-vdW": ["stays unless it decomposes", "stays unless it decomposes", "stays unless it decomposes"]}, "SiO₂": {"r²SCAN+rVV10": ["reacts too slowly to stay", "doesn't stay", "doesn't stay"], "rev-vdW-DF2": ["reacts too slowly to stay", "doesn't stay", "doesn't stay"], "optB88-vdW": ["reacts too slowly to stay", "doesn't stay", "doesn't stay"], "HSE06-D3(BJ)": ["reacts too slowly to stay", "doesn't stay", "doesn't stay"], "ωB97M-V": ["reacts too slowly to stay", "reacts too slowly to stay", "doesn't stay"]}}, "log10_of_the_precursor's_uptake_on_W(110)_over_that_on_SiO₂": {"without the inhibitor": {"r²SCAN+rVV10": [0.0, 0.0, 0.0], "rev-vdW-DF2": [0.0, 0.0, 0.0], "optB88-vdW": [0.0, 0.0, 0.0], "spread": [0.0, 0.0, 0.0]}}, "at_250_C": {"the inhibitor": "By r²SCAN+rVV10, on W(110) the inhibitor stays unless it decomposes, and on SiO₂ it doesn't stay. On W(110) the layer's form comes from scission of its O–H bond, but a lone molecule mostly reacts by scission of one of its C–H bonds, from which no way to that form was calculated. On W(110) no rate is given for the layer's loss by heat. On SiO₂ the inhibitor would react in about 10^3.6 s, so a longer dose or a slightly lower barrier would leave some of it.", "without the inhibitor": "By r²SCAN+rVV10, on W(110) the precursor binds by 3.0 eV and stays, and is assumed to be taken up at every collision, which is an upper limit, as any barrier on its way in is left out. On SiO₂ the precursor is taken up by reacting (O–H* + AlMe₂(OiPr) → O–AlMe₂* + iPrOH), at about 10^4 s⁻¹. On SiO₂ DFT didn't search for a barrier on the way to that path's start, so the rate may be too high. Its calculated uptake is within tenfold on the two by all 3 methods. It's over 1 s⁻¹ on both by all 3 methods."}}, "run_times": {"about": "Measured hours of all the calculations that this pair draws on, most of which other records share. A card is a GPU.", "programs": ["dft", "dft", "PET-MAD-S 1.6.0", "simple-dftd3 1.7"], "r²SCAN+rVV10": {"core_hours": 1407.96}, "rev-vdW-DF2": {"core_hours": 181.35}, "optB88-vdW": {"core_hours": 161.55}, "HSE06-D3(BJ)": {"core_hours": 10.51, "card_hours": 0.08}, "ωB97M-V": {"core_hours": 27.67, "card_hours": 0.17}, "searches, and other runs": {"core_hours": 547.13, "card_hours": 0.29}}}